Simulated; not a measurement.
{"formula": "CsH3P2O7·H2O", "space_group": "P-1", "property": "elastic stiffness", "method": {"name": "r²SCAN, from the stresses under strains of about 1% with the atoms relaxed, at 0 K", "program": "dft", "known_error": "In our tests of r²SCAN on semiconductors and insulators without moments, the bulk modulus was typically 6% from the measured one (167 crystals), and the shear modulus 4%, mostly too high (57)."}, "notes": ["The constants are the independent ones, in Voigt's notation, with x along a and y in the plane of a and b.", "The first three moduli are a polycrystal's, as Hill's means of Reuss's and Voigt's bounds, and they give the sound speeds and the Debye temperature. The hydrostatic bulk modulus is a single crystal's, in the limit of zero pressure. The minimum conductivity is Cahill's estimate of what vibrations alone would carry in the same solid fully disordered, at high temperature, and isn't the crystal's.", "An elastically stable crystal can still have unstable vibrations.", "The remaining notes are on the crystal's structure and ground state.", "The gap in r²SCAN is typically 20 to 30% too narrow, by our tests."], "caution": "The crystal's structure or ground state is in some doubt; see the notes after the results.", "structure": {"cell": {"a": 6.827, "b": 7.823, "c": 8.179, "alpha": 74.84, "beta": 69.09, "gamma": 88.64}, "sites": [["Cs", "2i", 0.1366, 0.3173, 0.1563], ["H", "2i", 0.1793, 0.7867, 0.1537], ["H", "2i", 0.2547, 0.0418, 0.5257], ["H", "2i", 0.2692, 0.5681, 0.4688], ["H", "2i", 0.3914, 0.7678, 0.8199], ["H", "2i", 0.4484, 0.6305, 0.7143], ["P", "2i", 0.2123, 0.2485, 0.6685], ["P", "2i", 0.3832, 0.8437, 0.2922], ["O", "2i", 0.024, 0.2974, 0.8067], ["O", "2i", 0.1657, 0.0627, 0.6469], ["O", "2i", 0.2404, 0.7002, 0.4613], ["O", "2i", 0.3086, 0.3813, 0.4857], ["O", "2i", 0.3274, 0.8459, 0.1247], ["O", "2i", 0.3531, 0.6464, 0.8294], ["O", "2i", 0.379, 0.0184, 0.3338], ["O", "2i", 0.3847, 0.2204, 0.7665]], "relaxed_in": "r²SCAN", "starting_structure": "a calculated one from the Materials Project"}, "values": {"bulk_modulus_GPa": 20.1, "shear_modulus_GPa": 9.7, "young_modulus_GPa": 25.0, "poisson_ratio": 0.29, "elastically_stable": true, "elastic_constants_GPa": {"C11": 49.0, "C12": 11.8, "C13": 9.6, "C22": 42.7, "C23": 14.4, "C33": 30.4, "C44": 12.0, "C55": 6.5, "C66": 7.8, "C14": -2.1, "C15": -2.4, "C16": 3.7, "C24": -2.3, "C25": -1.1, "C26": -2.5, "C34": 4.2, "C35": -4.9, "C36": -1.7, "C45": 0.5, "C46": -1.1, "C56": -1.0}, "density_g_per_cm3": 2.77, "hydrostatic_bulk_modulus_GPa": 18.8, "bulk_modulus_bounds_GPa": [18.8, 21.5], "shear_modulus_bounds_GPa": [8.3, 11.0], "universal_anisotropy_index": 1.8, "bulk_over_shear_modulus": 2.08, "young_moduli_along_x_y_z_GPa": [41.4, 32.3, 19.2], "linear_compressibilities_along_x_y_z_per_TPa": [12.6, 10.6, 30.2], "longitudinal_sound_speed_km_per_s": 3.45, "transverse_sound_speed_km_per_s": 1.87, "mean_sound_speed_km_per_s": 2.08, "debye_temperature_K": 269, "minimum_lattice_thermal_conductivity_W_per_m_K": 0.75}, "ground_state": {"method": "r²SCAN", "program": "dft", "energy_above_hull_meV_per_atom": 20, "magnetic_order": "none"}, "notes_on_the_results": {"notes": ["The remaining notes are on the crystal's structure and ground state.", "The crystal lies 20 meV per atom above another structure of this formula, one from the Materials Project in space group P2_1/c."]}, "run_times": {"this_property": ["r²SCAN relaxation in a fixed cell for the elastic constants, 13 runs (32 atoms, 60 k-points): from 24 s (6 steps) to 52 s (10 steps) on 16 vCPUs (AMD EPYC), summing to 8.7 min."]}}